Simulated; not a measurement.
{"material": "amorphous Si₅₉Al₃₅B₆ oxynitride with 34% N", "family": "silicate glasses and oxynitrides", "design": {"base": "Si", "second": "B", "second_percent": 6, "third": "Al", "third_percent": 35, "fourth": null, "fourth_percent": 0, "nitrogen": 34}, "nominal_atomic_percent": {"Al": 13.81, "B": 2.37, "N": 20.58, "O": 39.96, "Si": 23.28}, "method": "One cell of this glass, which learned potentials quenched from the melt and DFT then relaxed. One cell's values scatter about the glass's. Springs kept the hot anions from pairing. So fast a quench leaves more disorder than a real glass has, and the composition may really crystallise or unmix. VASP then calculated the cells in r²SCAN+rVV10 at one k-point, without spin. A cell counts as relaxed if no force is over 0.15 eV/Å. A learned potential proposes how the ions follow a strain or a field, and directions in which it slides are pinned. That can leave one cell's modulus a fifth too high. The moduli are Voigt's averages, an upper bound. Neighbours are counted within 1.32 times the cation's usual distance to its three nearest anions, and their means are over the cations. The mean bond length averages each kind of bond's median. The formation energy is from the elements' crystals and molecules, whose runs had their own cutoff and k-meshes, with no correction. The electrons' responses are plain r²SCAN's. The spectrum is of independent electrons on a finer mesh, with the empty bands raised by HSE06's shift. Tauc's line is fitted where α is 30,000 to 200,000 per cm, and no gap is given where it ends well below the cells' lowest transitions. The index is at 633 nm, from ε∞ in a finite field, with that spectrum's dispersion.", "check_against_measurements": {"summary": "Against measurements on dense films and bulk glasses of oxides and oxynitrides, this method's mean error, and its root-mean-square error in a change, were: density 1% low and 5% (45 cases); Young's modulus 18% low and 21% (29 cases); index 1% high and 3% (34 cases); dielectric constant κ 3% low and 37% (76 cases); Tauc gap 13% low and 23% (31 cases, and 1 with no value). Over amorphous materials of all sorts, they were 1% high and 2% for 50 bond lengths, and 1% high and 13% for 53 coordination numbers. No formation energy or thermal conductivity was compared.", "properties": {"density": {"bar": "met", "least_change_taken_as_resolved": "12%"}, "Young's modulus": {"bar": "missed, with an error in a change of 21% (23% among films), against a bar of 11% and 64% for predicting no change", "least_change_taken_as_resolved": "26%"}, "refractive index": {"bar": "missed, with an error in a change of 4.1% among films, against a bar of 3.5% and 19% for predicting no change", "least_change_taken_as_resolved": "7%"}, "dielectric constant κ": {"bar": "missed, with an error in a change of 37% (45% among films), against a bar of 15% and 90% for predicting no change", "least_change_taken_as_resolved": "45%"}, "Tauc gap": {"bar": "missed, with an error in a change of 23%, against a bar of 9% and 39% for predicting no change", "least_change_taken_as_resolved": "26%"}, "mean bond length": {"bar": "missed, with an error in a change of 2.7% among films, against a bar of 2% and 22% for predicting no change", "least_change_taken_as_resolved": "4%"}, "mean coordination number": {"bar": "missed, with an error in a change of 13% (15% among films), against a bar of 10% and 69% for predicting no change", "least_change_taken_as_resolved": "17%"}}}, "caution": "Some of these results are doubtful; see the notes after them.", "atoms_in_the_cell": {"Al": 14, "B": 2, "N": 20, "O": 40, "Si": 23}, "density_g_per_cm3": 2.847, "youngs_modulus_gpa": 139.578, "mean_coordination": 4.026, "mean_bond_length_angstrom": 1.713, "formation_energy_ev_per_atom": -2.31, "static_dielectric_constant": 7.073, "refractive_index": 1.743, "tauc_gap_ev": 5.448, "bulk_modulus_gpa": 103.26, "shear_modulus_gpa": 54.749, "electronic_dielectric_constant": 2.98, "hse06_gap_between_levels_at_gamma_ev": 4.792, "failures": [], "structure_from_the_learned_potential": {"cubic_cell_side_angstrom": 10.486, "positions_angstrom": {"Al": [[1.733, 8.48, 6.568], [1.5, 8.993, 2.563], [3.379, 2.263, 6.753], [0.358, 6.631, 4.577], [4.697, 9.313, 6.801], [7.567, 5.218, 6.666], [8.777, 5.497, 1.122], [2.764, 5.888, 10.392], [9.467, 8.529, 2.199], [9.781, 2.825, 2.64], [10.482, 0.38, 0.349], [6.223, 7.586, 8.757], [4.094, 3.855, 2.368], [4.76, 4.866, 7.475]], "B": [[3.712, 8.24, 4.241], [10.408, 3.849, 9.175]], "N": [[7.396, 5.81, 2.288], [6.223, 6.446, 10.291], [6.358, 5.698, 7.942], [9.316, 10.477, 9.466], [10.007, 4.489, 1.894], [3.075, 8.191, 2.952], [0.49, 4.831, 8.196], [4.986, 3.101, 7.089], [10.066, 7.667, 8.92], [2.347, 2.362, 8.377], [9.487, 1.379, 1.532], [6.865, 1.069, 0.249], [3.271, 9.051, 5.425], [7.344, 9.034, 9.009], [0.913, 9.934, 5.838], [0.436, 9.087, 0.992], [7.077, 4.742, 4.944], [3.359, 7.661, 0.162], [7.313, 1.368, 8.018], [1.786, 0.183, 3.232]], "O": [[5.636, 8.1, 1.769], [6.306, 3.579, 9.61], [8.285, 3.499, 6.71], [7.128, 1.261, 2.944], [4.677, 8.53, 8.454], [1.883, 5.848, 4.475], [9.434, 5.768, 4.225], [7.541, 7.382, 4.438], [0.769, 3.621, 10.239], [5.595, 3.407, 1.524], [2.862, 1.393, 5.38], [2.61, 4.582, 1.232], [3.596, 2.131, 2.324], [6.308, 9.692, 4.402], [3.213, 5.02, 8.808], [6.091, 8.287, 6.508], [3.979, 5.836, 6.239], [1.78, 1.175, 0.545], [1.073, 6.319, 0.171], [2.41, 3.922, 6.397], [8.114, 9.674, 2.342], [3.029, 10.287, 9.38], [8.909, 10.418, 4.68], [4.92, 0.535, 6.972], [4.882, 7.524, 4.326], [9.749, 1.387, 6.703], [0.649, 7.059, 6.387], [9.133, 9.257, 6.972], [8.452, 5.049, 9.932], [8.95, 2.81, 4.143], [9.515, 2.865, 8.91], [8.865, 6.225, 7.063], [3.837, 4.217, 4.049], [6.79, 1.882, 5.455], [2.209, 8.181, 8.199], [1.141, 2.783, 2.428], [9.281, 7.226, 1.019], [4.567, 5.975, 1.879], [0.178, 8.084, 3.462], [4.328, 1.912, 10.175]], "Si": [[0.123, 7.607, 0.051], [2.884, 1.398, 9.689], [2.18, 1.493, 2.246], [6.0, 1.774, 6.941], [3.269, 8.682, 9.297], [9.808, 10.391, 6.046], [7.568, 10.461, 3.818], [8.756, 2.21, 7.66], [9.015, 9.006, 8.578], [1.01, 4.11, 1.298], [6.876, 5.102, 9.508], [10.293, 6.389, 7.71], [6.131, 6.533, 1.471], [5.756, 2.492, 0.217], [3.067, 5.023, 5.178], [7.859, 5.839, 3.92], [7.728, 3.18, 5.081], [7.913, 0.854, 1.565], [7.549, 0.256, 9.339], [4.06, 7.615, 1.722], [2.043, 4.047, 8.043], [2.204, 0.038, 4.911], [6.242, 8.147, 4.925]]}}, "structure_relaxed_by_dft": {"cubic_cell_side_angstrom": 10.466, "positions_angstrom": {"Al": [[1.735, 8.458, 6.554], [1.494, 8.972, 2.553], [3.377, 2.251, 6.744], [0.354, 6.617, 4.56], [4.688, 9.295, 6.797], [7.554, 5.205, 6.648], [8.777, 5.491, 1.116], [2.764, 5.873, 10.375], [9.435, 8.515, 2.198], [9.772, 2.826, 2.641], [10.459, 0.391, 0.346], [6.21, 7.561, 8.713], [4.105, 3.878, 2.358], [4.74, 4.863, 7.466]], "B": [[3.709, 8.21, 4.244], [10.362, 3.859, 9.168]], "N": [[7.39, 5.79, 2.278], [6.228, 6.434, 10.265], [6.342, 5.689, 7.921], [9.294, 10.461, 9.444], [10.006, 4.492, 1.9], [3.061, 8.16, 2.959], [0.476, 4.829, 8.18], [4.973, 3.103, 7.066], [10.046, 7.653, 8.901], [2.333, 2.347, 8.354], [9.461, 1.391, 1.523], [6.842, 1.061, 0.251], [3.276, 9.035, 5.422], [7.325, 9.007, 8.992], [0.914, 9.906, 5.812], [0.435, 9.079, 0.985], [7.055, 4.728, 4.933], [3.349, 7.649, 0.175], [7.291, 1.354, 7.997], [1.798, 0.179, 3.217]], "O": [[5.629, 8.085, 1.772], [6.316, 3.567, 9.585], [8.259, 3.487, 6.704], [7.1, 1.28, 2.943], [4.661, 8.498, 8.438], [1.875, 5.828, 4.456], [9.417, 5.743, 4.223], [7.537, 7.371, 4.418], [0.777, 3.624, 10.212], [5.605, 3.416, 1.521], [2.85, 1.402, 5.365], [2.617, 4.569, 1.228], [3.605, 2.146, 2.319], [6.285, 9.676, 4.413], [3.212, 5.004, 8.796], [6.083, 8.259, 6.509], [3.957, 5.839, 6.237], [1.784, 1.178, 0.545], [1.076, 6.313, 0.177], [2.405, 3.915, 6.387], [8.085, 9.669, 2.341], [3.05, 10.273, 9.373], [8.891, 10.401, 4.666], [4.884, 0.54, 6.977], [4.882, 7.494, 4.319], [9.736, 1.376, 6.695], [0.65, 7.044, 6.364], [9.11, 9.23, 6.952], [8.464, 5.042, 9.903], [8.943, 2.804, 4.145], [9.49, 2.853, 8.9], [8.836, 6.227, 7.043], [3.847, 4.211, 4.047], [6.78, 1.861, 5.441], [2.191, 8.18, 8.192], [1.146, 2.775, 2.429], [9.26, 7.219, 1.013], [4.565, 5.949, 1.876], [0.168, 8.066, 3.452], [4.317, 1.934, 10.153]], "Si": [[0.124, 7.6, 0.049], [2.88, 1.401, 9.669], [2.195, 1.495, 2.246], [5.98, 1.772, 6.93], [3.263, 8.664, 9.292], [9.792, 10.363, 6.03], [7.534, 10.465, 3.831], [8.736, 2.193, 7.652], [8.993, 8.985, 8.561], [1.017, 4.098, 1.294], [6.878, 5.091, 9.479], [10.27, 6.382, 7.688], [6.13, 6.517, 1.461], [5.753, 2.489, 0.22], [3.06, 5.011, 5.17], [7.845, 5.819, 3.908], [7.71, 3.17, 5.072], [7.892, 0.855, 1.569], [7.524, 0.245, 9.321], [4.053, 7.595, 1.733], [2.023, 4.032, 8.034], [2.208, 0.04, 4.896], [6.237, 8.124, 4.921]]}}, "notes_on_the_results": {"known_limit": "Over the 6 cells of amorphous Si₅₉Al₃₅B₆ oxynitride with 34% N, 3 of the 14 B atoms have only two neighbours. The learned potential's fast quench often leaves such atoms, so boron's coordination here, and the properties that depend on it, needn't be a real glass's."}, "run_times": ["melt and quench on the learned potential PET-MAD-S 1.6 (with VASP's single points, to correct its pressure), 6 runs (99 to 101 atoms): 7,483 to 8,206 s each on 4 vCPUs (AMD EPYC).", "r²SCAN+rVV10 relaxation in VASP, 6 runs (99 to 101 atoms): 199 to 415 s each on 16 vCPUs (AMD EPYC, Intel Xeon).", "r²SCAN response to a field in VASP, 4 runs (99 to 101 atoms): 635 to 961 s each on 16 vCPUs (AMD EPYC).", "r²SCAN+rVV10 force constants in VASP, 4 runs (99 to 101 atoms): 461 to 685 s each on 16 vCPUs (AMD EPYC, Intel Xeon).", "r²SCAN+rVV10 elastic constants in VASP, 5 runs (99 to 101 atoms): 591 to 910 s each on 16 vCPUs (AMD EPYC, Intel Xeon).", "HSE06 levels in VASP, 4 runs (99 to 101 atoms): 92 to 183 s each on 16 vCPUs (AMD EPYC, Intel Xeon).", "r²SCAN optical spectrum in VASP, 4 runs (99 to 101 atoms): 335 to 501 s each on 16 vCPUs (AMD EPYC, Intel Xeon).", "r²SCAN+rVV10 elastic constants in VASP, with no result: 584 s on 16 vCPUs (AMD EPYC)."]}